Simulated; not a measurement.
{"film": "NiSi2", "face": "NiSi₂(111)", "precursor": "Ni(acac)2", "co_reactants": ["Si3H8"], "abbreviations": {"Hacac": "acetylacetone (enol), C5H8O2", "acac": "acetylacetonate, C5H7O2"}, "about": "A calculated cycle of thermal atomic layer deposition (ALD), in growth on one face of the film itself, so it says nothing of nucleation on another material. Its values are calculated, and use a measurement only where they say so. The precursor and the process may never have been tried, and volatility wasn't calculated. * marks an adsorbed species, (g) a gas and (s) a solid. Formulas show which atoms are joined, and no multiple bonds.", "caveat": "In rev-vdW-DF2's tests of this slab with Cl, CO and an adatom, a finer k-mesh than the energies' moved an energy of adsorption by up to 0.02 eV (2.5%), a wider cell (where the site was the same) by 0.009 eV (1.1%), and more held layers by 0.01 eV (1.2%), where the percentages are of those energies' mean size.", "series": ["Thermal ALD on NiSi₂(111) with Si3H8, in which the metal's precursor changes", "Thermal ALD on NiSi₂(111) from Ni(acac)2, in which the co-reactant changes", "Thermal ALD from Ni(acac)2 and Si3H8, in which the film or its face changes"], "conditions": "Ni(acac)2 at 10 Pa for 2 s, then Si3H8 at 100 Pa for 10 s, each followed by 5 s in vacuum.", "method": {"slab": "The slab was cut from the crystal at rev-vdW-DF2's lattice (a = 5.437 Å), and is 10.9 Å thick, with its lowest 50% of atoms held and Si outermost. In rev-vdW-DF2 it had the lowest surface energy of 18 endings of 9 low-index faces that aren't polar, each in its smallest cell, at chemical potentials midway between those of the film's equilibria with its two neighbouring solids.", "dft": "Plane-wave PAW DFT in our DFT code. Each adsorbed fragment and each step was calculated alone on a slab about 11 to 14 Å wide. Learned potentials proposed poses and paths, and rev-vdW-DF2 gave the structures and the adsorbates' harmonic vibrations. r²SCAN+rVV10, optB88-vdW and RPBE are single points on those. optB88-vdW is close kin to rev-vdW-DF2, so their agreement shows little. RPBE has no dispersion, and can leave a molecule unbound on those structures, which acts as a false barrier to its landing, so its kinetics means little for bulky precursors.", "network": "The steps were listed by rule: the loss of each ligand, the scissions of small fragments, chosen transfers of H and of ligands, and the ways to volatile products. A step outside that list may be faster. A metal complex or silane that any of our cycles doses is taken only in the pose in which it lands, even where a step makes it on the face. Some have a form that is lower by 0.2 to about 2 eV, so such a step can be far too slow. A larger ligand breaks down only by the one or two routes that a rough search with the learned potential PET-MAD found easiest, and takes H in one order. That choice matters: for one Ru precursor, adding other cycles' carbon fragments cut the growth 7 to 600 times, and the precursor's own deposition thousands of times.", "rates": "Harmonic transition-state theory, on the adsorbates' own modes less a saddle's lowest, with those under 50 cm⁻¹ raised to that, and ideal gases with their full entropy. There's no tunnelling, and equivalent paths count once. Diffusion and a molecule's landing in its adsorbed state are assumed to have no barrier. An atom joins or leaves a solid, with no barrier, as a bare adatom. On a flat face a lone one usually lies well above the solid, so the last ligand may leave more easily at a real step or island. A metal atom can also do so with one of the face's O, as at a kink, and in a further run with one halogen. Either can give etching, which may or may not be real. Where DFT's layers of a compound film's own elements, or of Al or Zn, gather into islands, atoms also pass straight between those and the solids, which can speed etching as well as growth, though a step's values are a lone adatom's. Other atoms first have to leave theirs.", "simulation": "Our own mean-field rate equations, with 15 sites a nm² and nothing fitted to measurements, ran from the clean face for up to 100 cycles. Residues can go on building up for thousands, so even a growth that isn't marked as still changing may later fall, or stop. By-products never return, one with a metal, Si or B but no C or H leaves no faster than its vapour pressure in that functional allows (where it isn't also a reactant, and the calculated solids and 100 Pa of O2 can make it up; RPBE's is often many powers of ten above the others', and can give false etching), and the face keeps its structure. In a cycle, residues stay on top and block the face, and a solid that their chemical potentials favour is only noted. The precursor was also run by itself, on the steps that all its cycles on this face share, and once more with its metal's carbides, nitrides, oxides and phosphides free to grow and one atomic layer of the film within reach. Any carbon of its own can also become graphite, with no barrier, in a third such run, and in no other. In those three its own O, and its N except on a nitride, are crowded as its other fragments are. No other solid has a surface of its own, so the model can miss the growth of an oxide that ends a real window. The cycles ended sooner only where they repeated exactly, or were very slow to integrate. Any others are marked as still changing if their deposit varied by over 5% plus 0.005 atoms a nm² in the last 30, unless they swing. A swing's mean can depend on the time steps. The metal and each calculated compound of the film's two elements can grow, with no barrier to nucleation or to mixing, though a bare metal atom reaches a compound only through its pure solid, and one atomic layer of the earlier film can react in each cycle, or in the whole of a reactant's run by itself. Many windows rest on that depth. Si or B that nothing takes up stays adsorbed, so its dose limits itself by assumption. Bare foreign adatoms that are under 1e-20 a site name no solid, unless the face also holds islands of them, or bare carbon chains.", "crowding": "A fragment's binding weakens as in DFT's layers of it, or of one with the same two or more atoms other than H, and steeply beyond the densest, which a small cell can make too sharp for a large ligand. Any other, and NH3, is raised by the layer's spreading pressure times its van der Waals footprint, and if it's volatile by at most its binding. Any attraction in DFT's layers is left out, unless single atoms gather into islands. A gas with a calculated vapour pressure counts as volatile above 1e-4 Pa, a sharp switch that can itself start or stop the growth. Only this cycle's own layers lend their curves, so another cycle on this face may crowd the same fragment differently. A molecule that may lie on top of the layer takes almost no room, so one that evaporates slowly can pile up past a layer. A metal complex's saddle is raised as its reactants are, and any other by the mean of its two sides. There are no hydrogen bonds between unlike species, so NH3 and H2O are hindered too much. In 5678 of our rev-vdW-DF2 calculations of a fragment or a saddle in a layer of another, made after this rule was chosen, the mean rise was 0.52 eV, and 0.80 eV by this rule, whose mean error was 0.50 eV (77% of the rises' mean size). 40% of those layers were of O, CO, Cl or F, and 75% on pure metals. A full layer can jam, since a step's products need their whole size in it, which can give a false lack of growth. Growth can be very sensitive to those sizes: making one residue 7% smaller cut one cycle's a hundredfold, and giving fragments that differ only in H their own sizes, in place of one, moved some onsets by over 200 K, in several functionals alike. The model also assumes that H crowds only H, that bare metal atoms crowd only each other, that a co-reactant's own O, N, halogen, Si, B, Al or Zn species crowd only each other (but for O beside a halide or oxide precursor), and that all the rest crowd each other. In DFT's layers those groups do crowd each other. The assumption stands in for a real layer's defects and for reactions on top of it, so the groups' amounts can add up to more than a real face holds. One further run has a single group. Where a layer was calculated in two cells, and its lone fragment binds more strongly in the wider one than in the narrower, that gain is left out, as is any smaller repulsion."}, "checks_against_measurements": ["This model missed our pass mark against published processes (70% of each outcome right, and temperatures within 50 K, better than guessing their median and 75% in order). So did an earlier version, whose cases guided its changes. It ran at its own doses, on flat faces, and is fitted to no case, but wasn't built blind to any. Growth counted, self-limited or not, at any temperature that the paper tried, unless one foreign solid stayed favoured. The figures are rev-vdW-DF2's. Its new cases are too few for a pass. Of 6 processes that grew the metal, it grew it in 3, but all of those are just old cases with one more dose. In 6 that grew an oxide or a nitride, it grew no metal, but nothing else either. For 7 precursors, its temperatures of decomposition were a mean 219 K from the published ones (42% of the absolute temperature; +162 K with its sign), or 120 K (23%; +40 K) if their carbon can become graphite, against 85 K for guessing their median. Many of the published ones are only upper bounds, and one is disputed. On the old cases, which are no test of the changes, it grew the metal in 19 of the 24 that did (RPBE in 4, and rev-vdW-DF2 in 2 if every adsorbate crowds every other), and wrongly in 3 of the 11 that didn't. It was off by 78 K (16%; +58 K) in 18 lowest reported temperatures of growth, against 47 K for guessing, and by 267 K (50%; +255 K) in 8 of decomposition, or 126 K (24%; +37 K) with graphite, against 86 K. Temperatures outside 50 to 650 °C count as those ends, and without graphite 9 of the 15 precursors didn't decompose below 650 °C. Most of the processes that grew the metal burn the ligands of Ru, Rh or Ir, and none confirms the model's growth from a chloride, or of a silicide or an aluminide.", "Against the tabulated enthalpies of 26 whole reactions of 12 precursors (halides, carbonyls and RuO₄), for each molecule of precursor, the mean absolute error was 1.57 eV (47% of the mean size) in rev-vdW-DF2, 1.59 (47%) in r²SCAN+rVV10, 1.94 (57%) in optB88-vdW and 1.76 (52%) in RPBE. Every one was too far uphill in every method, so the methods' spread doesn't show this error. VASP repeated three of them in all but RPBE, and was a further 0.05 to 0.36 eV uphill (2% to 13% of the error). In rev-vdW-DF2, 93 differences between them of over 0.3 eV (5.1 on average) were 15% off, and 95% had the right sign. So rev-vdW-DF2 missed our pass mark (0.5 eV and 15%). For 3 that burn two precursors' ligands, the mean absolute error was 5.53 eV (8.9% of the mean size) in rev-vdW-DF2, 4.46 (7.1%) in r²SCAN+rVV10, 5.67 (9.1%) in optB88-vdW and 4.88 (7.8%) in RPBE. So rev-vdW-DF2 missed our pass mark (the same).", "Against 15 barriers of small molecules on Ru, Rh, Ir and NiAl, derived from measurements (three are those of functionals that match molecular beams, one of them RPBE), the mean absolute error was 0.41 eV (46% of the mean size) in rev-vdW-DF2, 0.50 (55%) in r²SCAN+rVV10, 0.35 (39%) in optB88-vdW and 0.16 (18%) in RPBE. On average rev-vdW-DF2 put the 7 from the gas 0.56 eV (77%) too low, the 5 splittings on the surface 0.29 eV (31%) too low and the 3 recombinations 0.28 eV (22%) too high. In rev-vdW-DF2, 29 differences between them of over 0.2 eV (0.87 on average) were 58% off, and 86% had the right sign. So rev-vdW-DF2 missed our pass mark (0.2 eV and 25%, with differences under 50% off and 85% right in sign). RPBE met it. Trends between faces are barely tested. No measured case had a halogen, a precursor or a large ligand, or was on Mo or a silicide.", "Against 9 binding energies of H, O and small molecules on Ru, Rh and Ir, derived from measurements, the mean absolute error was 0.33 eV (29% of the mean size) in rev-vdW-DF2, 0.49 (43%) in r²SCAN+rVV10, 0.33 (29%) in optB88-vdW and 0.29 (25%) in RPBE. In rev-vdW-DF2, all of them were too strong. RPBE's error is mostly that of NH₃ and two alkanes, which it binds too weakly or not at all. In rev-vdW-DF2, 7 differences between them of over 0.2 eV (0.61 on average) were 25% off, and 100% had the right sign. So rev-vdW-DF2 missed our pass mark (0.2 eV and 25%, with differences under 50% off and 85% right in sign). Trends between faces are barely tested. No measured case had a halogen, a precursor or a large ligand, or was on Mo or a compound."], "this_network": {"fragments": 68, "steps": {"with a saddle": 93, "with no saddle on their lowest proposed path": 2, "with an estimated top": 2, "dropped, since a fragment of theirs falls apart by itself": 1}, "layers": 15}, "how_steps_are_given": "Each functional's list is the reaction energy and the barrier (electronic, in eV), and log10 of the rate constant per second at 200, 300 and 400 °C. All are for the bare face, and count from reactants that lie apart, so crowding changes them. A rate is the constant times each reactant's coverage, and a landing's is for one site at its dose's pressure. The bonds and the prefactor are rev-vdW-DF2's, and the prefactor goes with the electronic barrier at 300 °C. The lists of fastest steps rank only scissions, chosen transfers and desorption, and not additions or most other reverse steps, which may be faster.", "cycle": {"simulation": "rev-vdW-DF2's at 400 °C", "outcome": "no growth of NiSi2, with solid SiO2 favoured", "route": "A closed route for one unit of film, which doesn't run at any useful rate. It's pieced together from the commonest steps in any of that simulation's cycles, with a preference for taking up a co-reactant and for ordinary by-products.", "net": {"reaction": "Ni(acac)2(g) + 2/3 Si3H8(g) → NiSi2(s) + 2 CH3C(O)CHCCH2(g) + 5/3 H2(g) + 2 H2O(g)", "electronic energy, and free energy at 200, 300 and 400 °C with each gas at 1 bar, in eV": {"rev-vdW-DF2": [1.86, -1.2, -1.8, -2.39], "r²SCAN+rVV10": [2.26, -0.8, -1.39, -1.99], "optB88-vdW": [2.27, -0.79, -1.39, -1.98], "RPBE": [1.57, -1.49, -2.08, -2.68]}, "agreement": "The functionals agree on the sign at 300 °C, where they differ by up to 0.69 eV, or 41% of its mean size.", "by_other_methods": {"about": "Enthalpy at 298 K, partly from measurement. The gases and the solid's free atoms are in each method, in Gaussians, with rev-vdW-DF2's vibrations. The atoms condense by their elements' measured enthalpies of sublimation (CRC Handbook, 2000), and a compound forms from its elements in rev-vdW-DF2. It has no spin–orbit coupling, whose lowering of a heavy atom would put deposition further downhill. No rate or simulation uses it. Against the tabulated enthalpies of 12 reductions of gaseous halides and oxides by H₂, the mean absolute error was 0.46 eV (20% of the mean size) in ωB97M-V, 0.55 (23%) in ωB97M(2) and 0.35 (15%) in CCSD(T). So ωB97M-V missed our pass mark (0.5 eV and 15%). On the 26 reactions by which the slabs' methods were checked, the mean absolute error was 0.72 eV (21% of the mean size) in ωB97M-V, 0.85 (25%) in ωB97M(2) and 0.32 (9.4%) in CCSD(T). On the 3 that burn ligands, the mean absolute error was 1.68 eV (2.7% of the mean size) in ωB97M-V, 1.68 (2.7%) in ωB97M(2) and 0.32 (2.1%) in CCSD(T) (on the 1 that gave a value). No scored case had Rh or Ir. The double hybrid ωB97M(2) can break down on Ni and Co complexes: it gives 4.0 eV for Ni(CO)4 → Ni + 4 CO, over twice CCSD(T)'s 1.9. No scored case had Co.", "enthalpy_at_25_°C_eV": {"CCSD(T)": 1.44, "ωB97M-V": 1.34, "ωB97M(2)": 2.03}}}, "doses": [{"dose": "Ni(acac)2", "sum": "Ni(acac)2(g) + 2 Si* → NiSi2(s) + 2 CH3C(O)CHCCH2(g) + H2(g) + 2 O*", "steps": [{"step": "Ni(acac)2(g) → Ni(acac)2*", "rev-vdW-DF2": [-1.79, 0.0, 3.7, 3.7, 3.6], "r²SCAN+rVV10": [-2.41, 0.0, 3.7, 3.7, 3.6], "optB88-vdW": [-1.97, 0.0, 3.7, 3.7, 3.6], "RPBE": [0.11, 0.11, -3.3, -2.9, -2.7]}, {"step": "Ni(acac)2* → Ni(acac)* + acac*", "note": "Its lowest proposed path only rose, with no saddle, so the barrier is a lower bound for that path.", "rev-vdW-DF2": [-1.74, 0.15, 9.5, 9.7, 9.9], "r²SCAN+rVV10": [-1.32, 0.25, 8.4, 8.8, 9.1], "optB88-vdW": [-1.65, 0.14, 9.6, 9.8, 9.9], "RPBE": [-1.58, 0.58, 4.9, 5.9, 6.6], "log10_prefactor": 11.0}, {"step": "Ni(acac)* → Ni* + acac*", "rev-vdW-DF2": [0.15, 0.26, 10.5, 11.0, 11.3], "r²SCAN+rVV10": [0.12, 0.28, 10.3, 10.8, 11.2], "optB88-vdW": [0.16, 0.24, 10.7, 11.1, 11.5], "RPBE": [-0.02, 0.14, 11.7, 12.0, 12.2], "bonds_at_the_saddle": "Ni–C 2.97 Å", "log10_prefactor": 13.3}, {"step": "acac* → CH3C(O)CHC(CH2)O* + H*", "times": "2", "rev-vdW-DF2": [0.02, 0.56, 7.3, 8.1, 8.7], "r²SCAN+rVV10": [-0.05, 0.58, 7.1, 8.0, 8.5], "optB88-vdW": [-0.05, 0.56, 7.4, 8.2, 8.7], "RPBE": [0.1, 0.72, 5.6, 6.7, 7.5], "bonds_at_the_saddle": "C–H 1.57 Å", "log10_prefactor": 13.1}, {"step": "CH3C(O)CHC(CH2)O* → CH3C(O)CHCCH2* + O*", "times": "2", "rev-vdW-DF2": [0.05, 0.63, 6.1, 7.2, 8.0], "r²SCAN+rVV10": [0.01, 0.73, 5.1, 6.4, 7.3], "optB88-vdW": [0.07, 0.57, 6.7, 7.7, 8.4], "RPBE": [0.12, 0.61, 6.4, 7.4, 8.2], "bonds_at_the_saddle": "C–O 2.19 Å", "log10_prefactor": 12.8}, {"step": "CH3C(O)CHCCH2* → CH3C(O)CHCCH2(g)", "times": "2", "rev-vdW-DF2": [2.82, 2.82, -9.1, -4.0, -0.4], "r²SCAN+rVV10": [3.18, 3.18, -13.0, -7.2, -3.2], "optB88-vdW": [2.82, 2.82, -9.1, -4.0, -0.5], "RPBE": [1.54, 1.54, 4.6, 7.3, 9.2], "log10_prefactor": 20.8}, {"step": "2 H* → H2*", "rev-vdW-DF2": [0.52, 1.32, 0.0, 2.3, 3.9], "r²SCAN+rVV10": [0.79, 1.58, -2.8, 0.0, 1.9], "optB88-vdW": [0.54, 1.36, -0.5, 1.9, 3.5], "RPBE": [0.45, 1.36, -0.5, 1.9, 3.5], "bonds_at_the_saddle": "H–H 1.08 Å", "log10_prefactor": 13.9}, {"step": "H2* → H2(g)", "rev-vdW-DF2": [0.05, 0.05, 11.3, 11.2, 11.1], "r²SCAN+rVV10": [0.04, 0.04, 11.4, 11.3, 11.2], "optB88-vdW": [0.06, 0.06, 11.1, 11.1, 11.0], "RPBE": [-0.02, 0.0, 12.0, 11.8, 11.6], "log10_prefactor": 11.6}, {"step": "Ni* → Ni(s)", "reaction_energy_eV": {"rev-vdW-DF2": 0.28, "r²SCAN+rVV10": 0.28, "optB88-vdW": 0.23, "RPBE": 0.4}}, {"step": "Ni(s) + Si* → NiSi(s)", "reaction_energy_eV": {"rev-vdW-DF2": -1.08, "r²SCAN+rVV10": -1.17, "optB88-vdW": -0.95, "RPBE": -0.95}}, {"step": "NiSi(s) + Si* → NiSi2(s)", "reaction_energy_eV": {"rev-vdW-DF2": -0.1, "r²SCAN+rVV10": -0.3, "optB88-vdW": 0.01, "RPBE": -0.04}}]}, {"dose": "Si3H8", "sum": "2/3 Si3H8(g) + 2 O* → 2/3 H2(g) + 2 H2O(g) + 2 Si*", "steps": [{"step": "Si3H8(g) → Si3H8*", "times": "2/3", "rev-vdW-DF2": [-0.53, 0.0, 4.9, 4.9, 4.8], "r²SCAN+rVV10": [-0.51, 0.0, 4.9, 4.9, 4.8], "optB88-vdW": [-0.64, 0.0, 4.9, 4.9, 4.8], "RPBE": [0.29, 0.29, -2.3, -1.5, -1.0]}, {"step": "Si3H8* → SiH3SiHSiH3* + H*", "times": "2/3", "rev-vdW-DF2": [-0.76, 0.5, 7.9, 8.7, 9.3], "r²SCAN+rVV10": [-0.99, 0.52, 7.7, 8.5, 9.1], "optB88-vdW": [-0.74, 0.55, 7.4, 8.3, 8.9], "RPBE": [-0.73, 0.6, 6.8, 7.8, 8.5], "bonds_at_the_saddle": "Si–H 1.73 Å", "log10_prefactor": 13.1}, {"step": "SiH3SiHSiH3* → SiH3SiH* + SiH3*", "times": "2/3", "rev-vdW-DF2": [-0.3, 0.5, 6.7, 7.6, 8.2], "r²SCAN+rVV10": [-0.39, 0.56, 6.1, 7.1, 7.8], "optB88-vdW": [-0.22, 0.62, 5.4, 6.6, 7.3], "RPBE": [-0.21, 0.68, 4.7, 6.0, 6.9], "bonds_at_the_saddle": "Si–Si 2.51 Å", "log10_prefactor": 12.0}, {"step": "SiH3SiH* → SiH3* + SiH*", "times": "2/3", "rev-vdW-DF2": [-0.28, 0.31, 9.7, 10.2, 10.6], "r²SCAN+rVV10": [-0.32, 0.31, 9.7, 10.2, 10.6], "optB88-vdW": [-0.3, 0.33, 9.4, 10.0, 10.4], "RPBE": [-0.22, 0.33, 9.4, 10.0, 10.4], "bonds_at_the_saddle": "Si–Si 2.67 Å", "log10_prefactor": 12.9}, {"step": "SiH3* → SiH2* + H*", "times": "4/3", "rev-vdW-DF2": [0.04, 0.74, 4.7, 6.0, 6.9], "r²SCAN+rVV10": [-0.04, 0.82, 3.8, 5.2, 6.3], "optB88-vdW": [0.12, 0.84, 3.6, 5.1, 6.1], "RPBE": [0.11, 0.83, 3.7, 5.1, 6.2], "bonds_at_the_saddle": "Si–H 1.59 Å", "log10_prefactor": 12.5}, {"step": "SiH2* → SiH* + H*", "times": "4/3", "rev-vdW-DF2": [-0.1, 0.39, 9.5, 10.1, 10.5], "r²SCAN+rVV10": [-0.14, 0.42, 9.1, 9.8, 10.3], "optB88-vdW": [-0.12, 0.42, 9.2, 9.9, 10.3], "RPBE": [-0.13, 0.37, 9.7, 10.3, 10.7], "bonds_at_the_saddle": "Si–H 1.98 Å", "log10_prefactor": 13.5}, {"step": "SiH* → Si* + H*", "times": "2", "note": "Its lowest proposed path only rose, with no saddle, so the barrier is a lower bound for that path.", "rev-vdW-DF2": [-0.28, 0.14, 11.8, 12.0, 12.2], "r²SCAN+rVV10": [-0.3, 0.19, 11.3, 11.6, 11.8], "optB88-vdW": [-0.32, 0.14, 11.8, 12.0, 12.2], "RPBE": [-0.33, 0.14, 11.8, 12.0, 12.1], "log10_prefactor": 13.2}, {"step": "2 H* → H2*", "times": "2/3", "values": "as above"}, {"step": "H2* → H2(g)", "times": "2/3", "values": "as above"}, {"step": "H* + O* → OH*", "times": "2", "rev-vdW-DF2": [-0.78, 0.72, 5.7, 6.9, 7.8], "r²SCAN+rVV10": [-0.86, 0.81, 4.8, 6.1, 7.1], "optB88-vdW": [-0.68, 0.81, 4.7, 6.1, 7.1], "RPBE": [-0.75, 0.88, 4.0, 5.5, 6.6], "bonds_at_the_saddle": "O–H 1.48 Å", "log10_prefactor": 13.3}, {"step": "OH* + H* → H2O*", "times": "2", "rev-vdW-DF2": [1.16, 1.65, -4.2, -1.2, 0.8], "r²SCAN+rVV10": [1.35, 1.85, -6.3, -3.0, -0.6], "optB88-vdW": [1.26, 1.77, -5.5, -2.4, -0.1], "RPBE": [1.13, 1.73, -5.1, -2.0, 0.2], "bonds_at_the_saddle": "O–H 1.32 Å", "log10_prefactor": 13.2}, {"step": "H2O* → H2O(g)", "times": "2", "rev-vdW-DF2": [0.26, 0.26, 12.7, 13.0, 13.1], "r²SCAN+rVV10": [0.35, 0.35, 11.8, 12.2, 12.5], "optB88-vdW": [0.25, 0.25, 12.9, 13.1, 13.1], "RPBE": [-0.05, 0.0, 13.0, 13.1, 13.1], "log10_prefactor": 15.3}]}]}, "competing_reactions": {"fastest_steps_of_each_reactant_and_ligand": {"Ni(acac)2*": [{"step": "Ni(acac)2* → Ni(acac)* + acac*", "values": "as above"}, {"step": "Ni(acac)2* → Ni(acac)2(g)", "rev-vdW-DF2": [1.79, 1.79, -0.3, 2.9, 5.2], "r²SCAN+rVV10": [2.41, 2.41, -6.9, -2.5, 0.6], "optB88-vdW": [1.97, 1.97, -2.2, 1.4, 3.9], "RPBE": [-0.11, 0.0, 13.0, 13.1, 13.1], "log10_prefactor": 18.7}, {"step": "Ni(acac)2* + H* → Ni(acac)* + Hacac*", "note": "Its top isn't a converged saddle, but is held where a learned potential's was.", "rev-vdW-DF2": [-1.5, 1.3, 2.9, 4.0], "r²SCAN+rVV10": [-0.99, 1.13, -1.0, 1.0, 2.4], "optB88-vdW": [-1.36, 0.95, 0.9, 2.5, 3.7], "RPBE": [-1.17, 1.44, -4.3, -1.7, 0.1], "log10_prefactor": 10.9}], "Si3H8*": [{"step": "Si3H8* → Si3H8(g)", "rev-vdW-DF2": [0.53, 0.53, 11.4, 12.2, 12.8], "r²SCAN+rVV10": [0.51, 0.51, 11.7, 12.4, 12.9], "optB88-vdW": [0.64, 0.64, 10.3, 11.3, 12.0], "RPBE": [-0.29, 0.0, 13.0, 13.1, 13.1], "log10_prefactor": 16.9}, {"step": "Si3H8* → SiH3SiHSiH3* + H*", "values": "as above"}, {"step": "Si3H8* → SiH3SiH2SiH2* + H*", "rev-vdW-DF2": [-0.71, 0.74, 4.8, 6.1, 7.0], "r²SCAN+rVV10": [-0.94, 0.71, 5.2, 6.4, 7.3], "optB88-vdW": [-0.7, 0.82, 4.0, 5.4, 6.4], "RPBE": [-0.65, 0.87, 3.5, 5.0, 6.0], "bonds_at_the_saddle": "Si–H 1.70 Å", "log10_prefactor": 12.6}], "acac*": [{"step": "acac* → CH3C(O)CHC(CH2)O* + H*", "values": "as above"}]}, "the_precursor_alone": {"about": "One dose and purge of the precursor on the clean face at 400 °C, in rev-vdW-DF2's simulation.", "gases_given_off_less_taken_up_per_nm2": {"CH3C(O)CHCCH2(g)": 7.5, "Ni(acac)2(g)": -4.6, "H2(g)": 3.2, "CH3CCH(g)": 1.7, "C2H4(g)": 1.4, "C2H2(g)": 0.27, "H2O(g)": 0.0088}, "left_on_each_nm2": {"O*": 11, "Si*": 0.35}, "one_of_its_routes": "NiSi2(s) + Ni(acac)2(g) → 2 NiSi(s) + 2 CH3C(O)CHCCH2(g) + H2(g) + 2 O*", "steps": [{"step": "Ni(acac)2(g) → Ni(acac)2*", "values": "as above"}, {"step": "Ni(acac)2* → Ni(acac)* + acac*", "values": "as above"}, {"step": "Ni(acac)* → Ni* + acac*", "values": "as above"}, {"step": "acac* → CH3C(O)CHC(CH2)O* + H*", "times": "2", "values": "as above"}, {"step": "CH3C(O)CHC(CH2)O* → CH3C(O)CHCCH2* + O*", "times": "2", "values": "as above"}, {"step": "CH3C(O)CHCCH2* → CH3C(O)CHCCH2(g)", "times": "2", "values": "as above"}, {"step": "2 H* → H2*", "values": "as above"}, {"step": "H2* → H2(g)", "values": "as above"}, {"step": "Ni* → Ni(s)", "values": "as above"}, {"step": "NiSi2(s) → NiSi(s) + Si*", "times": "2", "reaction_energy_eV": {"rev-vdW-DF2": 0.1, "r²SCAN+rVV10": 0.3, "optB88-vdW": -0.01, "RPBE": 0.04}}, {"step": "1/2 Ni(s) + Si* → 1/2 NiSi2(s)", "times": "2", "reaction_energy_eV": {"rev-vdW-DF2": -0.59, "r²SCAN+rVV10": -0.73, "optB88-vdW": -0.47, "RPBE": -0.49}}]}, "by_thermodynamics": {"about": "Each reactant's most favourable overall reaction by itself or with the film, whatever its rate, among the calculated solids and this network's gases, by rev-vdW-DF2's free energy at 300 °C.", "Ni(acac)2": {"reaction": "13 NiSi2(s) + Ni(acac)2(g) → 14 NiSi(s) + 2 SiO2(s) + 10 SiC(s) + 7 H2(g)", "electronic energy, and free energy at 200, 300 and 400 °C with each gas at 1 bar, in eV": {"rev-vdW-DF2": [-15.15, -18.74, -19.17, -19.61], "r²SCAN+rVV10": [-15.16, -18.76, -19.19, -19.63], "optB88-vdW": [-16.66, -20.26, -20.69, -21.13], "RPBE": [-10.45, -14.05, -14.48, -14.92]}, "agreement": "The functionals agree on the sign at 300 °C, where they differ by up to 6.21 eV, or 34% of its mean size."}, "Si3H8": {"reaction": "Si3H8(g) → 3 Si(s) + 4 H2(g)", "electronic energy, and free energy at 200, 300 and 400 °C with each gas at 1 bar, in eV": {"rev-vdW-DF2": [-0.87, -2.29, -2.55, -2.82], "r²SCAN+rVV10": [-0.72, -2.15, -2.41, -2.68], "optB88-vdW": [-0.78, -2.2, -2.47, -2.74], "RPBE": [-0.21, -1.63, -1.89, -2.16]}, "agreement": "The functionals agree on the sign at 300 °C, where they differ by up to 0.66 eV, or 28% of its mean size."}}, "decomposition_in_the_gas": {"method": "Single points in Gaussian bases in our DFT code, on PBE0-D3(BJ) structures, for the single steps that a search with the learned potential OrbMol-v2 found likeliest. Saddles have transition-state theory's rates, and bonds that break without one a ceiling, from rejoining at every collision. The rates are for 10 Pa of the vapour in 100 Pa of N2, and are forward ones alone, so less is lost where the products rejoin. Surfaces, chains and routes of several steps aren't counted, and can be far faster. Against 5 measured rates of silanes' and aluminium alkyls' eliminations at high pressure, the rates were off by a mean factor of 18.1 in ωB97M-V, 19.8 in PBE0-D3(BJ) and 86.0 in r²SCAN-D4. As free-energy barriers, in ωB97M-V, 8 differences between them of over 0.2 eV (0.68 on average) were 29% off, and 100% had the right sign. So ωB97M-V missed our pass mark (tenfold, with differences under 50% off and 85% right in sign). No transition metal's rate was checked, nor the slowing at low pressure. These rates aren't in the simulation.", "Ni(acac)2": {"fastest_at_400_°C": "Ni(acac)2 → Ni(acac)(CH3) + CH3C(O)CHCO", "doubts": ["Some of these results are doubtful; see the notes after them."], "log10 of a ceiling on the calculated channels' forward rate per second at 200, 300 and 400 °C": {"ωB97M-V": [-10.2, -6.0, -3.0], "PBE0-D3(BJ)": [-9.4, -5.3, -2.4], "r²SCAN-D4": [-10.0, -4.3, -0.3], "ωB97M(2)": [-12.4, -6.2, -1.9], "CCSD(T)": [-10.5, -4.7, -0.6]}, "notes_on_the_results": {"doubts": ["The fastest channel, Ni(acac)2 → Ni(acac)(CH3) + CH3C(O)CHCO, needs a change of spin, so its real rate may be lower by many powers of ten.", "ωB97M-V's barrier of Ni(acac)2 → Ni(acac)(CH3) + CH3C(O)CHCO is 31 kJ/mol above CCSD(T)'s 192 (both electronic), so the main value is unsure."]}}, "Si3H8": {"fastest_at_400_°C": "Si3H8 → SiH3SiH + SiH4", "log10 of a ceiling on the calculated channels' forward rate per second at 200, 300 and 400 °C": {"ωB97M-V": [-6.4, -2.3, 0.6], "PBE0-D3(BJ)": [-8.8, -4.2, -1.2], "r²SCAN-D4": [-8.9, -4.2, -1.1], "ωB97M(2)": [-6.9, -2.7, 0.2], "CCSD(T)": [-7.0, -2.7, 0.2]}}}}, "simulated_growth": {"about": "Simulated every 25 °C. Growth is the metal's atoms a nm² in the last cycle, and counts from 0.15. It's unlimited, as in chemical vapour deposition, if it's over 30 or if a dose of the precursor by itself still deposits over a quarter as much after 200 to 1,900 s of it, on the shared steps, which lack any traps or routes that this cycle's add. That deposit may then still be changing, by tenfold or more. What one reactant deposits otherwise is named at about that share, and etching is a net loss of the metal. Such rates assume an endless supply of gas. Self-limited growth needn't be saturated, since the cycle may clear the residues that stop a reactant by itself. A window is where growth is self-limited, the metal's share of the deposit is within 9 at.% of the film's, the precursor doesn't go on depositing with its residues, and no foreign solid is named. One is named only if it's favoured at the end of every dose (in unlimited growth, of the precursor's), among the elements and the incomplete set of compounds, nearly all binary, that were calculated. The face also has to hold over one atom a nm² of each of its foreign elements, even if only in whole ligands, so a solid may be favoured within a window too. Of several, the one that gains most for each of its atoms is named, though another may be more stable. All four functionals put every checked deposition from a halide, a carbonyl or RuO4 too far uphill, by about half of its enthalpy's mean size, so a lack of growth, or etching, may be false even where they agree.", "doubt": "The precursor's carbon has no sink in the model's main runs, so any that stays shuts the face, and limits the growth by assumption. A lack of deposition by the precursor alone, or a window's upper end, is therefore no sign that it's stable. In the other limit, if its carbon can also become graphite with no barrier, which may be too easy, the precursor alone still stops up to 650 °C in rev-vdW-DF2. Other residues, or fragments that don't reach bare C, can still shut the face, so that is no sign of stability either. Near or below the simulated amounts of O*, DFT's layers rebuild the face or react, so their saturation is unsure, and a real face may go on reacting.", "rev-vdW-DF2": {"outcomes": {"50 to 650 °C": "no growth of NiSi2, with solid SiO2 favoured"}, "°C": [100, 150, 200, 250, 300, 350, 400], "Ni in a cycle": [0.0056, 0.023, 0, 0, 0, 0, 0], "Si in a cycle": [0, 0.045, 0, 0, 0, 0, 0], "Ni from the precursor alone, with no sink for its carbon": [0, 0.022, 0, 0, 0, 0, 0], "Ni from the precursor alone, if its residues can form solids, and its carbon graphite, with no barrier": [0, 0.022, 0, 0, 0, 0, 0], "still_changing_in_the_last_cycle": "150 °C", "C left in broken ligands by its first dose": [20, 21, 19, 5.0, 0.69, 0.46, 0.047], "at_400_°C_where_the_cycles_give_no_growth": {"left_on_each_nm2": {"Si*": 16, "O*": 11}, "most_limiting_step": "The face is still slowly filling with O, of which the doses remove less than they bring."}}, "r²SCAN+rVV10": {"outcomes": {"50 to 650 °C": "no growth of NiSi2, with solid SiO2 favoured"}, "°C": [100, 150, 200, 250, 300, 350, 400], "Ni in a cycle": [0, 0.012, 0, 0, 0, 0, 0], "Si in a cycle": [0, 0, 0, 0, 0, 0, 0], "Ni from the precursor alone, with no sink for its carbon": [0, 0.011, 0, 0, 0, 0, 0], "Ni from the precursor alone, if its residues can form solids, and its carbon graphite, with no barrier": [0, 0.011, 0, 0, 0, 0, 0], "still_changing_in_the_last_cycle": "275 °C", "C left in broken ligands by its first dose": [20, 18, 17, 17, 8.4, 0.58, 0.55], "at_400_°C_where_the_cycles_give_no_growth": {"left_on_each_nm2": {"Si*": 16, "O*": 11}, "most_limiting_step": "The face is still slowly filling with O, of which the doses remove less than they bring."}}, "optB88-vdW": {"outcomes": {"50 to 650 °C": "no growth of NiSi2, with solid SiO2 favoured"}, "°C": [100, 150, 200, 250, 300, 350, 400], "Ni in a cycle": [0.015, 0, 0, 0, 0, 0, 0], "Si in a cycle": [0, 0, 0, 0, 0, 0, 0], "Ni from the precursor alone, with no sink for its carbon": [0.014, 0, 0, 0, 0, 0, 0], "Ni from the precursor alone, if its residues can form solids, and its carbon graphite, with no barrier": [0.014, 0, 0, 0, 0, 0, 0], "still_changing_in_the_last_cycle": "125 °C", "earlier_cycles_that_did_grow_where_the_last_doesn't,_if_ten_or_more": {"175 °C": 10}, "C left in broken ligands by its first dose": [20, 23, 17, 4.5, 0.56, 0.12, 0.0056], "at_400_°C_where_the_cycles_give_no_growth": {"left_on_each_nm2": {"Si*": 16, "O*": 11}, "most_limiting_step": "The face is still slowly filling with O, of which the doses remove less than they bring."}}, "RPBE": {"outcomes": {"50 to 650 °C": "no growth of NiSi2"}, "°C": [100, 150, 200, 250, 300, 350, 400], "Ni in a cycle": [0, 0, 0, 0, 0, 0, 0], "Si in a cycle": [0, 0, 0, 0, 0, 0, 0], "Ni from the precursor alone, with no sink for its carbon": [0, 0, 0, 0, 0, 0, 0], "Ni from the precursor alone, if its residues can form solids, and its carbon graphite, with no barrier": [0, 0, 0, 0, 0, 0, 0], "C left in broken ligands by its first dose": [0, 0, 0, 0, 0, 0, 0], "at_400_°C_where_the_cycles_give_no_growth": {"left_on_each_nm2": {"Si*": 1.5}, "most_limiting_step": "Si3H8* → SiH3SiHSiH3* + H*, in the dose and purge of Si3H8. Its barrier on the bare face is 0.60 eV. Made ten times faster both ways, it raises the growth a few cycles later from 7.1e-08 to 5.6e-07, the most of 14 tried that pile up no residue. Over the last 20 of 200 more cycles the mean growth is 7.3e-07 with that haste, and 7.3e-08 without."}}, "rev-vdW-DF2, if every adsorbate crowds every other": {"50 to 650 °C": "no growth of NiSi2, with solid SiO2 favoured"}}, "one_simulated_cycle": {"about": "Cycle 100 of rev-vdW-DF2's simulation at 400 °C, on each nm². Only the largest amounts are given.", "doses": [{"dose": "Ni(acac)2", "gases_given_off_less_taken_up": {}, "left_after_its_purge": {"Si*": 16, "O*": 11}, "change_in_solids": {}}, {"dose": "Si3H8", "gases_given_off_less_taken_up": {}, "left_after_its_purge": {"Si*": 16, "O*": 11}, "change_in_solids": {}}]}, "simulated_window_up_to_400_°C": {"rev-vdW-DF2": "none", "r²SCAN+rVV10": "none", "optB88-vdW": "none", "RPBE": "none", "agreement": "No functional has one.", "rev-vdW-DF2, if every adsorbate crowds every other": "none"}}